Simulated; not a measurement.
{"formula": "VZn5", "space_group": "Cmmm", "property": "Bader charges", "method": {"name": "r²SCAN, with Bader's analysis of the density", "program": "our DFT code", "known_error": "In our tests on over 100 crystals, our DFT code's and VASP's mean charges of an element differed by 0.01 e in the median, and by about 0.3 e at most, in perchlorates, where our DFT code's match a calculation with all the electrons."}, "notes": ["Sites are numbered by element in the order of the structure's list, and are given only where an element's atoms differ by 0.05 e or more.", "A Bader charge is not an oxidation state: in a salt it's usually smaller, and in an alloy it also counts how the atoms share the space.", "Our own script averages the atoms' charges, and gives any maximum of the density on a bond between two like atoms of a non-metal or metalloid to those atoms.", "Electrons between the atoms, as in an electride, count as an atom's unless the density has a maximum there.", "The remaining notes are on the crystal's structure and ground state.", "r²SCAN can give a metal moments that are too large, or that the real one lacks, and can choose the wrong order."], "values": {"mean_charges_e": {"V": 0.83, "Zn": -0.17}, "charges_of_unlike_sites_e": {"Zn1": -0.2, "Zn2": -0.14, "Zn3": -0.17}, "mean_basin_volumes_Å3": {"V": 12.0, "Zn": 14.4}}, "structure": {"cell": {"a": 3.866, "b": 11.047, "c": 3.946}, "sites": [["V", "2a", 0, 0, 0], ["Zn", "2c", 0.5, 0, 0.5], ["Zn", "4i", 0, 0.3272, 0], ["Zn", "4j", 0, 0.1648, 0.5]], "relaxed_in": "r²SCAN", "starting_structure": "a calculated one from the Alexandria database"}, "ground_state": {"method": "r²SCAN", "program": "our DFT code", "energy_above_hull_meV_per_atom": 24, "magnetic_order": "antiferromagnetic"}, "run_times": {"this_property": ["Our DFT code, r²SCAN single point with Bader charges (12 atoms, 540 k-points, spin-polarised): 22 s on 16 vCPUs (AMD EPYC)."]}}